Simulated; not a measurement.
{"formula": "BaPH", "space_group": "R3m", "property": "refractive index and optical absorption", "method": {"name": "r²SCAN by independent particles, moved to HSE06's gap, without excitons, local fields, phonons or spin–orbit coupling", "program": "dft", "known_error": "In our tests on 54 crystals with direct gaps over 1.2 eV, it missed the refractive index measured below the gap by 3% on average, while Abbe numbers were about a quarter too high, and absorption near the edge was often only half the measured."}, "notes": ["The onsets share the error of HSE06's gap. In our tests on 150 semiconductors to which it gave 1 to 4 eV, HSE06 missed the measured gap by 0.3 eV on average, and was up to about 1 eV too narrow in ionic ones.", "Coordinates of k are in the reciprocal axes of the conventional cell."], "values": {"refractive_index_at_long_wavelengths": 2.38, "electronic_permittivity": 5.69, "refractive_index_at_589_nm": 2.9, "refractive_index_at_589_nm_by_polarisation": {"across c": 2.96, "along c": 2.77}, "birefringence_at_long_wavelengths": 0.086, "birefringence_at_589_nm": 0.185, "abbe_number": null, "onset_of_direct_absorption_at_1_per_μm_eV": 1.98, "onset_above_band_gap_eV": 0.48, "onset_of_direct_absorption_at_10_per_μm_eV": 2.3, "direct_absorption_at_589_nm_per_μm": 6.1, "efficiency_of_an_ideal_solar_cell_0.5_μm_thick_by_direct_absorption_percent": 16.3}, "structure": {"cell": {"a": 4.924, "c": 10.667}, "sites": [["Ba", "3a", 0, 0, 0], ["P", "3a", 0, 0, 0.4968], ["H", "3a", 0, 0, 0.3617]], "relaxed_in": "r²SCAN", "starting_structure": "a calculated one from the Open Quantum Materials Database"}, "ground_state": {"method": "r²SCAN", "program": "dft", "energy_above_hull_meV_per_atom": 0, "magnetic_order": "none"}, "notes_on_the_results": {"notes": ["Every transition is moved up by 0.48 eV, which makes the least direct gap 1.97 eV, as in HSE06. The band gap in HSE06 is 1.50 eV, and without phonons nothing is absorbed between the two.", "The transition across r²SCAN's least direct gap, at the zone-boundary point k = (0, 0.5, 1), is weak: its Kane energy 2|p|²/m is 0.88 eV, as a mean over polarisations (1.3 across c and 0.00 along c). No transition at that point up to 3.0 eV higher has a mean Kane energy of 1 eV.", "The polarisations' onsets lie close together: their spread, from where one reaches 1 per μm to where all do, is 0.07 eV.", "Up to 9 eV, the mean ε₂, smoothed by 0.1 eV, has peaks of 7.7 at 6.0 eV and 7.4 at 6.8 eV.", "Light of 589 nm lies above the direct gap, so the index there is the real part of a complex one, which we haven't tested and which can change fast with the wavelength. The mean index doesn't rise from 656 nm to 486, where it is 2.73 and 2.70, so it has no Abbe number.", "Sunlight (AM1.5G) offers 29.0 mA/cm² above the band gap of 1.50 eV, of which a film 500 nm thick on a mirror, with no reflection at its front, absorbs 15.0 by direct transitions. With only the radiative loss of a perfect absorber with that gap, a film's efficiency would be 16.3%. With so indirect a gap a real film also absorbs with a phonon's help, as silicon does, and could be far more efficient.", "The remaining notes are on the crystal's structure and ground state.", "At its size, the gap in r²SCAN is typically 20 to 40% too narrow, by our tests, and can be under half the real one."]}, "run_times": {"this_property": ["HSE06 single point (3 atoms, 6×6×6 k-mesh): 9 s on 16 vCPUs (Intel Xeon).", "r²SCAN single point with independent-particle optics (3 atoms, 6×6×6 k-mesh, 28 bands, k·p interpolation between the k-points): 10 s on 4 vCPUs (AMD EPYC).", "r²SCAN single point with independent-particle optics (3 atoms, 6×6×6 k-mesh, 1 k-point for the optics, 11 empty bands): 3 s on 4 vCPUs (AMD EPYC).", "Together these used 3.3 vCPU-minutes."]}}